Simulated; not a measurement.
{"formula": "CaPtO3", "space_group": "Cmcm", "property": "relaxed structure and ground state", "method": {"name": "BEEF-vdW", "program": "VASP 6.6.1", "in_general": "The crystal is relaxed with density functional theory in VASP, a plane-wave PAW code, using BEEF-vdW, a nonlocal van der Waals functional that was trained on molecules, solids and surfaces, with spin. DFT starts from a learned potential's guess (PET-MAD or PET-OMat) where that lies near the starting structure, and from the starting structure too where the guess goes far. A few collinear magnetic orders are tried wherever a moment survives, and the relaxation keeps the starting symmetry unless such an order lowers it. All this is at 0 K, for perfectly ordered crystals, without zero-point energy, spin–orbit coupling or a Hubbard U. VASP gives the energies, forces and stresses, and our own optimiser moves the atoms and the cell, with the stress corrected for the finite cutoff."}, "structure": {"cell": {"a": 3.193, "b": 10.047, "c": 7.462}, "sites": [["Ca", "4c", 0, 0.2523, 0.25], ["Pt", "4a", 0, 0, 0], ["O", "4c", 0, 0.9161, 0.25], ["O", "8f", 0, 0.3717, 0.547]], "relaxed_in": "BEEF-vdW", "starting_structure": "a measured one from the Crystallography Open Database", "before_relaxation": {"space_group": "Cmcm", "cell": {"a": 3.126, "b": 9.92, "c": 7.351}, "sites": [["Ca", "4c", 0, 0.25, 0.25], ["Pt", "4a", 0, 0, 0], ["O", "4c", 0, 0.9253, 0.25], ["O", "8f", 0, 0.377, 0.5451]]}}, "values": {"volume_Å3_per_atom": 11.97, "density_g_per_cm3": 7.86, "formation_energy_eV_per_atom": -1.596, "band_gap_eV": 1.26, "least_direct_gap_eV": 1.35, "magnetic_order": "none"}, "measured": ["Measured at an unlisted temperature: a = 3.126 Å, b = 9.920 Å and c = 7.351 Å (Ohgushi et al., Physics and Chemistry of Minerals, 2008; COD 9010961). That crystal was made under high pressure. The relaxed volume is 5.0% larger. In the measured cell, the relaxed fractional coordinates put every atom within 0.10 Å of its measured place."], "notes_on_the_results": {"notes": ["Relaxed CaPtO₃: space group Cmcm, 10 atoms in the primitive cell, 11.97 Å³ per atom, 7.86 g/cm³", "Neighbours: Ca has 8 O (2 at 2.29, 2 at 2.52 and 4 at 2.53 Å). Pt has 6 O (2 at 2.05 and 4 at 2.08 Å) [PtO₆ octahedron, angles 80 to 100°]. O1 has 2 Pt at 2.05 Å (131° apart) and 2 Ca at 2.29 Å. O2 has 2 Pt at 2.08 Å (100° apart) and 3 Ca (1 at 2.52 and 2 at 2.53 Å). The shortest Ca–Pt distance is 3.15 Å, Ca–Ca 3.19 Å and Pt–Pt 3.19 Å.", "Formation energy: −1.596 eV per atom, from fcc Ca (space group Fm-3m), fcc Pt (space group Fm-3m, ferromagnetic in BEEF-vdW, unlike the real metal) and O₂ molecules.", "Magnetism: no moments survive from a start with parallel spins.", "Band gap (BEEF-vdW): 1.26 eV, indirect, from a point near k = (0.45, 1, 0) to a point near k = (0.34, 1, 0.31). The least direct gap is 1.35 eV, at a point near k = (0.36, 1, 0). Here k is in the reciprocal axes of the conventional cell."]}, "run_times": {"this_calculation": ["VASP, BEEF-vdW single point, 2 runs (10 atoms): 52 s (48 k-points, spin-polarised, light settings) and 1.9 min (160 k-points) on 16 vCPUs (AMD EPYC).", "The learned potential PET-OMat, finite-difference Hessian to precondition DFT's relaxation (10 atoms): 7 s on 4 vCPUs (Intel Xeon).", "VASP, BEEF-vdW relaxation (10 atoms, 48 k-points, 3 steps): 2.5 min on 16 vCPUs (AMD EPYC).", "VASP, BEEF-vdW single point with band energies (10 atoms, 96 k-points, bands at 125 k-points): 2.0 min on 16 vCPUs (AMD EPYC).", "Together these used 2.0 vCPU-hours."]}}